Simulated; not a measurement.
{"formula": "Mg2HgCdS4", "space_group": "I-42m", "property": "point defect", "of": {"defect": "Mg on Cd's site"}, "method": {"name": "r²SCAN supercell at one k-point, searched from several starting structures in PBEsol, corrected for its size, and set against HSE06's band edges", "program": "VASP 6.6.1, with our DFT code for the band edges and the permittivity, and pydefect 0.10.1 for the correction"}, "notes": ["Charges from +2 to −2 were calculated, in a supercell of 48 atoms whose images lie 10.8 Å apart. There, at one mean-value k-point, away from Γ, VASP relaxed 17 defect structures with PBEsol, and then, with r²SCAN, the best at each charge that the defect held. A relaxation stops, often at its first step in the second functional, once it is predicted to gain under 4 meV more in the first or 8 meV in the second, and that gain is counted. One that runs out of steps may have up to 50 meV left. The size correction (after Kumagai and Oba) uses a static permittivity of 8.8 to 9.6 by axis.", "The remaining notes are on the crystal's structure and ground state.", "The gap in r²SCAN is typically 20 to 30% too narrow, by our tests."], "caution": "Some of these results are doubtful; see the notes after them.", "values": {"host_band_gap_eV": 2.58, "stable_charges": [2, 0], "further_charges_may_be_stable": true, "transition_levels": [{"charges": "+2/0", "above_valence_band_eV": 0.05, "below_conduction_band_eV": 2.54}], "formation_energy_with_fermi_level_at_valence_band_top_eV": {"+2": -0.08, "0": 0.02}, "formation_energy_with_fermi_level_in_mid_gap_eV": 0.02, "growth_for_these_energies": {"favours_the_defect": "most", "chemical_potentials_from_elements_at_0_K_eV": {"Mg": -2.87, "Cd": -1.14}, "in_equilibrium_with": ["the phases into which the crystal would decompose, in its place", "solid CdS from the Materials Project", "solid MgS from the Materials Project"]}}, "structure": {"cell": {"a": 5.799, "c": 11.475}, "sites": [["Mg", "4d", 0, 0.5, 0.25], ["Hg", "2a", 0, 0, 0], ["Cd", "2b", 0, 0, 0.5], ["S", "8i", 0.2479, 0.2479, 0.3673]], "relaxed_in": "r²SCAN", "starting_structure": "a calculated one from the Alexandria database"}, "ground_state": {"method": "r²SCAN", "program": "our DFT code", "energy_above_hull_meV_per_atom": 27, "magnetic_order": "none"}, "notes_on_the_results": {"notes": ["Aligned by the mean electrostatic potential, HSE06's valence-band top lies 0.40 eV below r²SCAN's, and its conduction-band bottom 0.16 eV above r²SCAN's, whose gap is 2.02 eV with the supercell's settings. These values leave out spin–orbit coupling, which hardly changes the ground state's gap. Unless it is said below, a deep level stays put while those edges move, so its depth changes by that edge's shift.", "The level (+2/0) takes more than one electron at once, but there the charge +1 lies 0.01 eV higher with its hole self-trapped (and its self-interaction taken out), so near that a negative U isn't shown.", "At a charge of 0, it has 4 S at 2.45 Å, where Cd had 4 S at 2.54 Å. At a charge of +2, it has 4 S at 2.35 to 2.49 Å, where Cd had 4 S at 2.54 Å, and lies 0.5 Å off the site, and 2 S atoms have moved 1.0 Å off their sites, and two S have formed a bond of 2.14 Å.", "These energies put the crystal 27 meV per atom above its competing phases of other formulas, which is within the functional's error, so it is taken as level with them, which narrows the chemical potentials' range or fixes them.", "That near the valence-band top, and at so high a charge, (+2/0) may not lie in the gap at all, given the error of the correction for the cell's size.", "These further numbers aren't settled. The distortion that traps the hole costs 0.95 eV, so that its light would peak at 1.59 eV.", "With the Fermi level at the valence-band top, the formation energy is −0.02 eV at a charge of +1. By these runs that charge is never stable.", "With the Fermi level less than 0.04 eV above the valence-band top its energy is below zero, so it would form until it had pushed the Fermi level back.", "The level (+2/0) lies inside r²SCAN's own valence band, and would leave the gap if it moved with that edge to HSE06's. An electron that might trap itself beside it wasn't sought. This Mg has no valence electron left to give once the defect's charge is 0, so at +2 the further holes are on the host's atoms. Only the nearest neighbours are listed, so longer bonds may be left out. HSE06 often makes so wide a gap too narrow, by a few tenths of an eV or, in the widest, by over 2 eV, so levels may lie further from one edge or both than is given, and one just inside the true gap may be missed. The edges' error also passes into the formation energies of charged states, and of those with a shallow or localised carrier."], "on_the_method": {"known_error": "This sort of defect wasn't checked systematically, but donors' levels deeper than 0.1 eV were 0.4 eV from measured ones on average, and anion vacancies' 0.6 eV; formation energies were 0.5 eV off for Schottky and Frenkel pairs, nearly all in halides, and a like calculation of neutral oxygen vacancies was 0.8 eV off."}}, "run_times": {"this_property": ["Our DFT code, r²SCAN single point (8 atoms, 75 k-points): 7 s on 4 vCPUs (AMD EPYC).", "Our DFT code, HSE06 single point with band energies (8 atoms, 75 k-points, bands at 1 k-point): 42 s on 16 vCPUs (AMD EPYC).", "Our DFT code, r²SCAN single point with band energies (8 atoms, 5×5×5 k-mesh, bands at 4 k-points): 7 s on 4 vCPUs (AMD EPYC).", "Our DFT code, r²SCAN DFPT Γ-point phonons, permittivity and Born charges with their ground state (8 atoms, 75 k-points, further k-points of its own for the field's response): 22 s on 16 vCPUs (AMD EPYC).", "pydefect, finite-size charge corrections, 17 runs: 3 to 4 s each on 4 vCPUs (AMD EPYC), summing to 63 s.", "Its runs, timed or not, include those on the perfect crystal, and any on an element, but not those behind its hull of competing phases."]}}